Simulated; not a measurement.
{"formula": "Ba2YMgTe5", "space_group": "Cmc2_1", "property": "relaxed structure and formation energy", "method": {"name": "r²SCAN+rVV10", "program": "dft"}, "notes": ["The values with spin–orbit coupling rest on a further run, with no atom moved. All the others leave it out.", "The hull is built from a list of measured and predicted phases of these elements, in the same method. Most of those were relaxed by a learned potential and then loosely by DFT, which in a few left the potential's cell as it was.", "In our tests the cohesive energies of 22 transition metals missed by 0.4 eV per atom on average, and a compound carries its elements' errors in proportion.", "The states at the Fermi level are averaged over about 0.1 eV.", "A label such as Ba1 counts that element's sites, in the structure's order.", "The formation energy is relative to bcc Ba, hcp Y (ferromagnetic in r²SCAN+rVV10, unlike the real metal; the moments lower that metal by about 40 meV per Y atom), hcp Mg and trigonal Te.", "Our list of phases has no other structure of this formula, so none was compared."], "caution": "Some of these results are doubtful; see the notes after them.", "values": {"formation_energy_eV_per_atom": -1.586, "energy_above_hull_meV_per_atom": 74, "cohesive_energy_eV_per_atom": 4.16, "band_gap_eV": 0.0, "states_at_fermi_level_per_eV_per_atom": 0.61, "unenhanced_sommerfeld_coefficient_mJ_per_K2_per_mol_of_atoms": 1.43, "density_g_per_cm3": 5.33, "volume_Å3_per_atom": 35.52, "magnetic_order": "none", "formation_energy_with_spin_orbit_eV_per_atom": -1.592, "band_gap_with_spin_orbit_eV": 0.0, "states_at_fermi_level_with_spin_orbit_per_eV_per_atom": 0.45, "dimensions_of_bonding": 3, "is_polar": true, "nearest_neighbours_Å": {"Mg–Te": 2.72, "Y–Te": 3.01, "Ba–Te": 3.43}, "neighbours": {"Ba1 and Ba2": "8 Te at 3.43 to 4.02 Å [more Te from 4.82 Å]", "Y": "6 Te at 3.01 to 3.13 Å [YTe₆ octahedron, angles 84 to 97°]", "Mg": "4 Te (1 at 2.72, 2 at 2.76 and 1 at 2.90 Å) [MgTe₄, with angles of 95, 104, 114 and 118°]", "Te1": "2 Mg at 2.76 Å (114° apart), 1 Y at 3.12 Å and 2 Ba at 3.79 and 4.02 Å", "Te2": "2 Y at 3.08 Å (97° apart) and 3 Ba (2 at 3.54 and 1 at 3.56 Å)", "Te3": "1 Mg at 2.90 Å, 2 Y at 3.13 Å and 3 Ba (1 at 3.62 and 2 at 3.73 Å)", "Te4": "1 Y at 3.01 Å and 4 Ba (2 at 3.48 and 2 at 3.52 Å)", "Te5": "1 Mg at 2.72 Å and 4 Ba (2 at 3.43 and 2 at 3.48 Å)"}, "shortest_distances_of_other_pairs_Å": {"Y–Mg": 3.91}, "lowest_mixture_of_other_formulas": [{"formula": "Ba2MgTe3", "space_group": "Pnma", "share_of_atoms": 0.444, "formation_energy_eV_per_atom": -1.759, "structure_is_from": "Alexandria"}, {"formula": "BaY2Te4", "space_group": "Pnma", "share_of_atoms": 0.389, "formation_energy_eV_per_atom": -1.85, "structure_is_from": "the Materials Project"}, {"formula": "MgTe2", "space_group": "Pa-3", "share_of_atoms": 0.111, "formation_energy_eV_per_atom": -0.716, "structure_is_from": "the Materials Project"}, {"formula": "BaTe2", "space_group": "I4/mcm", "share_of_atoms": 0.056, "formation_energy_eV_per_atom": -1.433, "structure_is_from": "the Materials Project"}], "energy_above_that_mixture_meV_per_atom": 74}, "structure": {"cell": {"a": 4.625, "b": 19.814, "c": 13.955}, "sites": [["Ba", "4a", 0, 0.1135, 0], ["Ba", "4a", 0, 0.1283, 0.3717], ["Y", "4a", 0, 0.2069, 0.673], ["Mg", "4a", 0, 0.4435, 0.246], ["Te", "4a", 0, 0.0512, 0.6382], ["Te", "4a", 0, 0.2923, 0.027], ["Te", "4a", 0, 0.3078, 0.3229], ["Te", "4a", 0, 0.3589, 0.6823], ["Te", "4a", 0, 0.495, 0.9206]], "relaxed_in": "r²SCAN+rVV10", "before_relaxation": {"source": "a calculated one from the Alexandria database", "space_group": "Cmc2_1", "cell": {"a": 4.655, "b": 20.158, "c": 14.087}, "sites": [["Ba", "4a", 0, 0.1131, 0], ["Ba", "4a", 0, 0.1278, 0.3719], ["Y", "4a", 0, 0.2079, 0.672], ["Mg", "4a", 0, 0.4405, 0.2441], ["Te", "4a", 0, 0.0543, 0.6346], ["Te", "4a", 0, 0.2911, 0.0264], ["Te", "4a", 0, 0.3065, 0.3214], ["Te", "4a", 0, 0.3582, 0.6818], ["Te", "4a", 0, 0.4961, 0.9171]]}}, "notes_on_the_results": {"notes": ["DFT reaches this structure both by itself and after a learned potential has taken the relaxation's first steps. No distortion of lower symmetry was looked for, except any that an order of spins or orbitals brings, so the crystal may be unstable against one.", "Through its 8 Te, Ba1 shares faces with 3 Ba, edges with 3 Ba, 3 Y and 2 Mg, and corners with 4 Ba, 3 Y and 2 Mg. Through its 8 Te, Ba2 shares faces with 3 Ba and 1 Y, edges with 3 Ba and 2 Y, and corners with 4 Ba, 2 Y and 5 Mg. Through its 6 Te, Y shares a face with 1 Ba, edges with 5 Ba, 2 Y and 2 Mg, and corners with 5 Ba. Through its 4 Te, Mg shares edges with 2 Ba and 2 Y, and corners with 7 Ba and 2 Mg (Mg–Te–Mg 114°).", "No lower state came from starting with parallel or opposed spins.", "Spin–orbit coupling's change in the states at the Fermi level is so large that it may come from a sharp peak in the density of states, and is then unreliable."], "on_the_method": {"known_error": "On compounds with a large volume per atom in our tests, it missed measured formation enthalpies by 0.06 eV per atom and volumes by 1.7% on average. Its competing phases and elements may have used any of our builds. Put on one zero, their energies agreed within 0.13 meV per atom in nine of ten, but about one magnetic run in fifty ended in another state."}}, "run_times": {"relaxation_and_ground_state": ["The learned potential PET-MAD, first guess at the structure, which DFT may not use (18 atoms): 10 s on 4 vCPUs (Intel Xeon).", "r²SCAN+rVV10 single point, 2 runs (18 atoms, 20 k-points, spin-polarised): 66 to 69 s each on 4 vCPUs (Intel Xeon).", "r²SCAN+rVV10 single point, 9 runs (18 atoms, 81 k-points, light settings): from 11 s to 82 s (spin-polarised) on 16 vCPUs, summing to 5.2 min.", "r²SCAN+rVV10 relaxation, 3 runs (18 atoms): from 21 s (24 k-points, 5 steps) to 86 s (81 k-points, 8 steps) on 16 vCPUs (Intel Xeon), summing to 2.3 min.", "r²SCAN+rVV10 single point with band energies (18 atoms, 80 k-points, bands at 99 k-points): 44 s on 16 vCPUs (Intel Xeon).", "r²SCAN+rVV10 single point with density of states (18 atoms, 60 k-points, 480-point k-mesh for the density of states): 45 s on 16 vCPUs (Intel Xeon).", "r²SCAN+rVV10+SOC single point with density of states (18 atoms, 60 k-points, 480-point k-mesh for the density of states): 3.0 min on 16 vCPUs (Intel Xeon).", "Together these used 3.4 vCPU-hours."]}}